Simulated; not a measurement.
{"formula": "Rb2Cr2GeSe6", "space_group": "C2/m", "property": "electric field gradients and quadrupole couplings", "method": {"name": "r²SCAN+rVV10", "program": "dft", "known_error": "In our tests on 74 crystals, none a known magnet or with a U, 83 quadrupole couplings lay typically 10% from the measured ones, but small ones can be far off, and in four salts with nearly degenerate d orbitals Fe's Mössbauer splittings were mostly 1.6 to 3 times too large."}, "notes": ["The gradients are for atoms at rest. Vzz is the tensor's principal value of largest size. A coupling is the size of eQVzz/h, for the isotope's tabulated quadrupole moment Q (Stone, IAEA, INDC(NDS)-0833, 2021). A site's number counts its element's sites in the structure's order.", "The gradients are those of the magnetic state, whose order, uneven filling of the orbitals or slight distortion can give a site a gradient or an asymmetry that the structure's symmetry forbids. Where it makes a site's atoms differ, the largest is given. An NQR line leaves out the hyperfine field of that order, which would split it.", "The remaining notes are on the crystal's structure and ground state.", "Without a U, the gap in r²SCAN+rVV10 of a compound with moments on an open d shell can be several times too narrow.", "r²SCAN+rVV10 can choose the wrong magnetic order, or give one to a crystal that really has none."], "caution": "Some of these results are doubtful; see the notes after them.", "structure": {"cell": {"a": 6.408, "b": 11.185, "c": 8.296, "beta": 105.34}, "sites": [["Rb", "4g", 0, 0.1666, 0], ["Cr", "4h", 0, 0.3321, 0.5], ["Ge", "2c", 0, 0, 0.5], ["Se", "4i", 0.279, 0, 0.3278], ["Se", "8j", 0.2277, 0.1662, 0.6738]], "relaxed_in": "r²SCAN+rVV10", "starting_structure": "a calculated one from the Alexandria database"}, "values": {"sites": {"Rb": {"Vzz_1e21_V_per_m2": -7.33, "asymmetry": 0.02, "Vzz_axis": "at 40° to its shortest bond (to Se)", "isotope": "87Rb", "quadrupole_coupling_size_MHz": 23.7, "highest_NQR_line_MHz": 11.8}, "Cr": {"Vzz_1e21_V_per_m2": 0.43, "asymmetry": 0.86, "isotope": "53Cr", "quadrupole_coupling_size_MHz": 1.57, "highest_NQR_line_MHz": 0.878}, "Ge": {"Vzz_1e21_V_per_m2": -0.72, "asymmetry": 0.66, "isotope": "73Ge", "quadrupole_coupling_size_MHz": 3.43, "highest_NQR_line_MHz": 0.551}, "Se1": {"Vzz_1e21_V_per_m2": 14.7, "asymmetry": 0.43}, "Se2": {"Vzz_1e21_V_per_m2": 13.0, "asymmetry": 0.45}}}, "ground_state": {"method": "r²SCAN+rVV10", "program": "dft", "energy_above_hull_meV_per_atom": 58, "magnetic_order": "antiferromagnetic"}, "notes_on_the_results": {"notes": ["Where the asymmetry is near 1, Vzz's sign and axis say little.", "The remaining notes are on the crystal's structure and ground state.", "In its magnetic order, a distortion strains the crystal by up to 0.3% and shifts atoms by up to 0.01 Å, which is averaged out in the structure that is given."]}, "run_times": {"this_property": ["r²SCAN+rVV10 single point with electric field gradients (22 atoms, 72 k-points, spin-polarised): 66 s on 16 vCPUs (Intel Xeon)."]}}